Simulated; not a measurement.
{"series": "recombinative desorption, as the cover of the other sites changes (reaction: Cl* + H* → HCl(g); crystal: Si₀.₅Ge₀.₅; face: (001)-2×1; strain: that of growth on Si; at the two atoms of one dimer (Si–Cl and Si–H))", "what_changes": "the cover of the other sites", "about": "These values are gathered from the members' own records, and the series may have further members that aren't given here. A pair of members is compared in the methods that have both. The methods disagree on it if two put it in opposite orders, each by more than any stated margin, and it's otherwise too close to tell if one is within that margin. Signs are counted likewise. A percentage is null where the mean size is within the margin. Agreement between methods doesn't show that they're right.", "quantities": [{"quantity": "the reaction energy, in eV", "methods_and_checks": [{"for": ["H"], "about": "Plane-wave PAW DFT on slabs in the DFT code, with no zero-point terms. A learned potential proposed the structures, r²SCAN+rVV10 converged them, and any other method is a single point on those. This sort of step missed our check against measurements. Against 6 measured barriers to the desorption of H₂ from Si, Ge and diamond, and of HCl and HBr from Ge, with zero-point terms added and the lowest of our mechanisms for each, r²SCAN+rVV10 was off by 0.33 eV on average (15% of their mean size), and too high in 4. On the same structures the error was 0.34 eV (15%) in HSE06-D3(BJ), 0.43 eV (19%) in rev-vdW-DF2, 0.49 eV (21%) in RPBE. Of 8 differences over 0.3 eV between those cases, r²SCAN+rVV10 had the right sign in 8, and was off by 0.63 eV (39%) on average. Most of the references rest on desorption peaks with an assumed prefactor, and are uncertain by about 15%. The largest misses, on diamond, are each for one mechanism. RPBE has no dispersion term, so can put a state that dispersion binds, as it does a large adsorbed molecule, far too high. The methods' agreement is therefore also counted without it. A value “on a cluster” is a hybrid's on the slab, corrected to the named method on a cluster that is cut from it, and so isn't independent of that hybrid's."}, {"for": ["none"], "about": "Plane-wave PAW DFT on slabs in the DFT code, with no zero-point terms. A learned potential proposed the structures, r²SCAN+rVV10 converged them, and any other method is a single point on those. This sort of step missed our check against measurements. Against 6 measured barriers to the desorption of H₂ from Si, Ge and diamond, and of HCl and HBr from Ge, with zero-point terms added and the lowest of our mechanisms for each, r²SCAN+rVV10 was off by 0.33 eV on average (15% of their mean size), and too high in 4. On the same structures the error was 0.34 eV (15%) in HSE06-D3(BJ), 0.43 eV (19%) in rev-vdW-DF2, 0.49 eV (21%) in RPBE. Of 8 differences over 0.3 eV between those cases, r²SCAN+rVV10 had the right sign in 8, and was off by 0.63 eV (39%) on average. Most of the references rest on desorption peaks with an assumed prefactor, and are uncertain by about 15%. The largest misses, on diamond, are each for one mechanism. RPBE has no dispersion term, so can put a state that dispersion binds, as it does a large adsorbed molecule, far too high. The methods' agreement is therefore also counted without it."}], "members": [{"member": "H", "r²SCAN+rVV10": 3.02, "HSE06-D3(BJ)": 2.97, "rev-vdW-DF2": 2.71, "RPBE": 2.39, "ωB97M-V on a cluster": 3.08}, {"member": "none", "r²SCAN+rVV10": 2.83, "HSE06-D3(BJ)": 2.75, "rev-vdW-DF2": 2.52, "RPBE": 2.2}], "agreement": {"margin": 0.03, "all methods but RPBE and ωB97M-V on a cluster": {"on_each_member's_sign": {"agree": 2, "disagree": 0}, "on_each_pair's_order": {"agree": 1, "disagree": 0}}, "all methods": {"on_each_member's_sign": {"agree": 2, "disagree": 0}, "on_each_pair's_order": {"agree": 1, "disagree": 0}}, "HSE06-D3(BJ) against r²SCAN+rVV10": {"on_each_member's_sign": {"agree": 2, "disagree": 0}, "on_each_pair's_order": {"agree": 1, "disagree": 0}, "mean_difference": -0.065, "mean_absolute_difference_as_percent_of_the_mean_size": 2.2, "mean_absolute_difference_in_changes_between_members_as_percent_of_their_mean_size": 15.8}, "rev-vdW-DF2 against r²SCAN+rVV10": {"on_each_member's_sign": {"agree": 2, "disagree": 0}, "on_each_pair's_order": {"agree": 1, "disagree": 0}, "mean_difference": -0.31, "mean_absolute_difference_as_percent_of_the_mean_size": 10.6, "mean_absolute_difference_in_changes_between_members_as_percent_of_their_mean_size": 0.0}, "RPBE against r²SCAN+rVV10": {"on_each_member's_sign": {"agree": 2, "disagree": 0}, "on_each_pair's_order": {"agree": 1, "disagree": 0}, "mean_difference": -0.63, "mean_absolute_difference_as_percent_of_the_mean_size": 21.5, "mean_absolute_difference_in_changes_between_members_as_percent_of_their_mean_size": 0.0}}}]}